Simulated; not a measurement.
{"formula": "Sc3ZnGa", "space_group": "Cmcm", "property": "electric field gradients and quadrupole couplings", "method": {"name": "r²SCAN", "program": "dft", "known_error": "In our tests on 74 crystals, none a known magnet or with a U, 83 quadrupole couplings lay typically 10% from the measured ones, but small ones can be far off, and in four salts with nearly degenerate d orbitals Fe's Mössbauer splittings were mostly 1.6 to 3 times too large."}, "notes": ["The gradients are for atoms at rest. Vzz is the tensor's principal value of largest size. A coupling is the size of eQVzz/h, for the isotope's tabulated quadrupole moment Q (Stone, IAEA, INDC(NDS)-0833, 2021). A site's number counts its element's sites in the structure's order.", "The gradients are those of the magnetic state, whose order, uneven filling of the orbitals or slight distortion can give a site a gradient or an asymmetry that the structure's symmetry forbids. Where it makes a site's atoms differ, the largest is given. An NQR line leaves out the hyperfine field of that order, which would split it.", "The remaining notes are on the crystal's structure and ground state.", "r²SCAN can give a metal moments that are too large, or that the real one lacks, and can choose the wrong order."], "caution": "Some of these results are doubtful; see the notes after them.", "structure": {"cell": {"a": 4.757, "b": 17.533, "c": 4.757}, "sites": [["Sc", "4c", 0, 0.0622, 0.25], ["Sc", "4c", 0, 0.2504, 0.25], ["Sc", "4c", 0, 0.4386, 0.25], ["Zn", "4c", 0, 0.8474, 0.25], ["Ga", "4c", 0, 0.6547, 0.25]], "relaxed_in": "r²SCAN", "starting_structure": "a calculated one from the Alexandria database"}, "values": {"sites": {"Sc1": {"Vzz_1e21_V_per_m2": 0.4, "asymmetry": 0.66, "isotope": "45Sc", "quadrupole_coupling_size_MHz": 2.12, "highest_NQR_line_MHz": 0.434}, "Sc2": {"Vzz_1e21_V_per_m2": -0.01}, "Sc3": {"Vzz_1e21_V_per_m2": 0.91, "asymmetry": 0.28, "isotope": "45Sc", "quadrupole_coupling_size_MHz": 4.85, "highest_NQR_line_MHz": 1.03}, "Zn": {"Vzz_1e21_V_per_m2": -1.5, "asymmetry": 0.03, "isotope": "67Zn", "quadrupole_coupling_size_MHz": 4.43, "highest_NQR_line_MHz": 1.33}, "Ga": {"Vzz_1e21_V_per_m2": -0.37, "asymmetry": 0.28, "Vzz_axis": "along b", "isotope": "69Ga", "quadrupole_coupling_size_MHz": 1.55, "highest_NQR_line_MHz": 0.784}}}, "ground_state": {"method": "r²SCAN", "program": "dft", "energy_above_hull_meV_per_atom": 48, "magnetic_order": "ferromagnetic"}, "notes_on_the_results": {"notes": ["By Löwdin's projections, Ga's p orbital along the axis of Vzz holds 1.03 electrons, and the two across it 1.03 each on average. These counts move charge from anions to cations, so they compare only between sites with like neighbours, and to about 0.03 electron. In our tests an imbalance of under 0.2 electron followed the gradient poorly.", "At Sc1, Sc2, Sc3 and Zn, a coarser mesh of k-points may change the gradient by up to a quarter, or by 0.04 × 10²¹ V/m² where it is small.", "At Sc2 the asymmetry comes out as 0.23, and 45Sc's coupling and highest NQR line as 0.074 and 0.016 MHz. Only Vzz is given as a value, and it shows only that the gradient is near zero, since in a metal so small a one may be mostly the k-mesh's noise."]}, "run_times": {"this_property": ["r²SCAN single point with electric field gradients, 2 runs (10 atoms, spin-polarised): 73 s (1,080 k-points) and 2.0 min (1,944 k-points) on 16 vCPUs (AMD EPYC).", "r²SCAN single point (10 atoms, 560 k-points, spin-polarised): 43 s on 16 vCPUs (AMD EPYC).", "Together these used 63 vCPU-minutes."]}}